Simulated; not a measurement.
{"formula": "YRhZn4", "space_group": "F-43m", "property": "elastic stiffness", "method": {"name": "r²SCAN, from the stresses under strains of about 1% with the atoms relaxed, at 0 K", "program": "dft", "known_error": "In our tests of r²SCAN on semiconductors and insulators without moments, the bulk modulus was typically 6% from the measured one (167 crystals), and the shear modulus 4%, mostly too high (57)."}, "notes": ["The constants are the independent ones, in Voigt's notation.", "The first three moduli are a polycrystal's, as Hill's means of Reuss's and Voigt's bounds, and they give the sound speeds and the Debye temperature. The hydrostatic bulk modulus is a single crystal's, in the limit of zero pressure. The minimum conductivity is Cahill's estimate of what vibrations alone would carry in the same solid fully disordered, at high temperature, and isn't the crystal's.", "An elastically stable crystal can still have unstable vibrations.", "The remaining notes are on the crystal's structure and ground state.", "In an intermetallic compound, boride, carbide or silicide of a transition metal, the gap in r²SCAN can be too wide as well as too narrow."], "structure": {"cell": {"a": 7.18}, "sites": [["Y", "4a", 0, 0, 0], ["Rh", "4c", 0.25, 0.25, 0.25], ["Zn", "16e", 0.6236, 0.6236, 0.6236]], "relaxed_in": "r²SCAN", "starting_structure": "a calculated one from the Alexandria database"}, "values": {"bulk_modulus_GPa": 120, "shear_modulus_GPa": 64.0, "young_modulus_GPa": 163, "poisson_ratio": 0.27, "elastically_stable": true, "elastic_constants_GPa": {"C11": 210, "C12": 74.7, "C44": 61.6}, "density_g_per_cm3": 8.13, "hydrostatic_bulk_modulus_GPa": 120, "bulk_modulus_bounds_GPa": [120, 120], "shear_modulus_bounds_GPa": [63.9, 64.1], "universal_anisotropy_index": 0.01, "bulk_over_shear_modulus": 1.87, "young_moduli_along_x_y_z_GPa": [171, 171, 171], "linear_compressibilities_along_x_y_z_per_TPa": [2.78, 2.78, 2.78], "longitudinal_sound_speed_km_per_s": 5.02, "transverse_sound_speed_km_per_s": 2.8, "mean_sound_speed_km_per_s": 3.12, "debye_temperature_K": 373, "minimum_lattice_thermal_conductivity_W_per_m_K": 0.95}, "ground_state": {"method": "r²SCAN", "program": "dft", "energy_above_hull_meV_per_atom": 0, "magnetic_order": "none"}, "run_times": {"this_property": ["r²SCAN relaxation in a fixed cell for the elastic constants, 2 runs (6 atoms, 8×8×8 k-mesh, 4 steps): 11 to 13 s each on 16 vCPUs (AMD EPYC).", "r²SCAN relaxation in a fixed cell for the elastic constants (6 atoms, 8×8×8 k-mesh, 1 step): 9 s on 4 vCPUs (AMD EPYC).", "Together these used 7.0 vCPU-minutes."]}}